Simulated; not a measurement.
{"formula": "ZrCu4Al", "space_group": "P6/mmm", "property": "plasma frequency and Fermi velocity", "method": {"name": "r²SCAN", "program": "The DFT code and BoltzTraP2 26.3.1", "known_error": "In our tests on 28 metals, its plasma frequencies missed the measured ones by 13% in the median and were mostly too high, most of all in the magnets Fe and FeSn, at 1.7 and 2.6 times the measured."}, "notes": ["BoltzTraP2 interpolated the bands from 468 irreducible k-points. The sums over the Fermi surface are at 300 K, without spin–orbit coupling. The plasma frequency is Drude's, unscreened. All electrons are taken to have one mean free path λ, which isn't calculated. Correlations that make electrons heavier are left out."], "structure": {"cell": {"a": 4.13, "c": 5.751}, "sites": [["Zr", "1a", 0, 0, 0], ["Cu", "4h", "1/3", "2/3", 0.2768], ["Al", "1b", 0, 0, 0.5]], "relaxed_in": "r²SCAN", "starting_structure": "a calculated one from the Alexandria database"}, "values": {"plasma_frequency_eV": 5.07, "rms_fermi_velocity_1e5_m_per_s": 4.71, "resistivity_times_mean_free_path_1e-16_ohm_m2": 10.0, "lowest_plasma_frequency_eV": 4.7, "highest_plasma_frequency_eV": 5.24, "resistivity_times_mean_free_path_along_best_axis_1e-16_ohm_m2": 9.3, "resistivity_times_mean_free_path_along_worst_axis_1e-16_ohm_m2": 11.8}, "ground_state": {"method": "r²SCAN", "program": "dft", "energy_above_hull_meV_per_atom": 113, "magnetic_order": "none"}, "notes_on_the_results": {"notes": ["The plasma frequency is 5.24 eV in the ab plane and 4.70 along c, with a root mean square of 5.07. On their own k-mesh, these sums have 0.63 states per eV and atom at the Fermi level.", "The resistivity times λ is 9.30 × 10⁻¹⁶ Ω m² in the ab plane and 11.8 along c, with a harmonic mean of 10.0."]}, "run_times": {"this_property": ["r²SCAN single point with band energies, 4 runs (6 atoms, 700 k-points): from 11 s (bands at 80 k-points) to 25 s (bands at 320 k-points) on 4 vCPUs (Intel Xeon), summing to 72 s.", "r²SCAN single point with band energies (6 atoms, 700 k-points, bands at 468 k-points): 9 s on 16 vCPUs (Intel Xeon).", "BoltzTraP2, band interpolation and Boltzmann transport, 3 runs (6 atoms, 6 bands): from 11 s (80 irreducible k-points) to 13 s (210 irreducible k-points) on 4 vCPUs (AMD EPYC), summing to 35 s.", "Together these used 9.5 vCPU-minutes."]}}